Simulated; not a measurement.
{"formula": "Mn2Al5", "space_group": "P6_3/mmc", "property": "plasma frequency and Fermi velocity", "method": {"name": "r²SCAN", "program": "The DFT code and BoltzTraP2 26.3.1", "known_error": "In our tests on 28 metals, its plasma frequencies missed the measured ones by 13% in the median and were mostly too high, most of all in the magnets Fe and FeSn, at 1.7 and 2.6 times the measured."}, "notes": ["BoltzTraP2 interpolated the bands from 297 irreducible k-points. The sums over the Fermi surface are at 300 K, without spin–orbit coupling. The plasma frequency is Drude's, unscreened. All electrons are taken to have one mean free path λ, which isn't calculated. Correlations that make electrons heavier are left out.", "These are the figures of the magnetic order that is given, and can change much with that order.", "The remaining notes are on the crystal's structure and ground state.", "r²SCAN can give a metal moments that are too large, or that the real one lacks, and can choose the wrong order."], "caution": "The crystal's structure or ground state is in some doubt; see the notes after the results.", "structure": {"cell": {"a": 7.628, "c": 8.136}, "sites": [["Mn", "2c", "1/3", "2/3", 0.25], ["Mn", "6h", 0.8823, 0.7646, 0.25], ["Al", "2a", 0, 0, 0], ["Al", "6h", 0.5349, 0.0698, 0.25], ["Al", "12k", 0.1983, 0.3966, 0.0475]], "relaxed_in": "r²SCAN", "starting_structure": "a calculated one from the Alexandria database"}, "values": {"plasma_frequency_eV": 1.97, "rms_fermi_velocity_1e5_m_per_s": 2.8, "resistivity_times_mean_free_path_1e-16_ohm_m2": 40.5, "lowest_plasma_frequency_eV": 1.92, "highest_plasma_frequency_eV": 2.05, "resistivity_times_mean_free_path_along_best_axis_1e-16_ohm_m2": 36.1, "resistivity_times_mean_free_path_along_worst_axis_1e-16_ohm_m2": 43.1}, "ground_state": {"method": "r²SCAN", "program": "dft", "energy_above_hull_meV_per_atom": 12, "magnetic_order": "antiferromagnetic"}, "notes_on_the_results": {"notes": ["The plasma frequency is 1.92 eV in the ab plane and 2.05 along c, with a root mean square of 1.97. On their own k-mesh, these sums have 0.28 states per eV and atom at the Fermi level.", "The resistivity times λ is 43.1 × 10⁻¹⁶ Ω m² in the ab plane and 36.1 along c, with a harmonic mean of 40.5.", "The remaining notes are on the crystal's structure and ground state.", "Learned potentials relaxed some other structures of this formula and put them higher, and DFT didn't calculate them, so one may still be lower."]}, "run_times": {"this_property": ["r²SCAN single point with band energies, 7 runs (28 atoms, 294 k-points, spin-polarised): from 45 s (bands at 28 k-points) to 2.6 min (bands at 320 k-points) on 16 vCPUs (AMD EPYC), summing to 13 min.", "BoltzTraP2, band interpolation and Boltzmann transport, 4 runs (28 atoms): from 3 s (14 bands, 28 irreducible k-points) to 5 s (16 bands, 60 irreducible k-points) on 4 vCPUs (AMD EPYC), summing to 16 s.", "Together these used 3.5 vCPU-hours."]}}